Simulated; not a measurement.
{"film": "amorphous In–Zn oxide (In:Zn = 1:1)", "defect": "an oxygen vacancy", "method": "Plane-wave PAW DFT in VASP 6.6.1, with the potentials In_d, Ga_d_GW, Zn, O and H, at 450 eV, in a periodic amorphous cell of about 72 metal atoms, made self-consistent at the one k-point (¼, ¼, ¼). Each run begins with a rough one in PBEsol, which in a charged cell gives a BRMIX warning, as it starts from neutral atoms. Every run is a single point at a structure that r²SCAN relaxed in our DFT code, in a cell that a learned potential had quenched. A defect's structure is a minimum from a search about one site. It needn't be the lowest there, nor its charge the stable one. The cell has one defect for about 100 O, and a uniform background cancels any charge. Its O are matched to the perfect film's by the least movement, which also names any vacant site, and a distance from the defect is from the nearest of that site and its H. r²SCAN and LAK are meta-GGAs, and HSE06 is a screened hybrid. A hyperfine coupling, as ESR or ENDOR sees it, is between the cell's one unpaired electron and a nucleus, with the atoms at rest, scalar relativity and no spin–orbit coupling. It has an isotropic (Fermi contact) part and a dipolar one, and its principal values include both. The core's polarisation is included for O, and left out for the metals. The nuclear g-factors are 5.586 for ¹H, −0.758 for ¹⁷O, 1.231 for ¹¹⁵In, 1.344 for ⁶⁹Ga and 0.350 for ⁶⁷Zn, from PySCF's table. An atom's spin is that within its own sphere, so the atoms' spins add up to less than one, and H's small sphere holds only about 37% of a neutral H atom's. The spread is the share of the atoms over which the spin lies, by the participation ratio of their spins' sizes. The pattern's standard deviation is that in field of all the ESR lines together, resolved splittings included, from the couplings of all the cell's In, Ga and H, taken as those isotopes, over all directions, at a g of 2 and in a much greater field. It isn't one line's width, and where one nucleus gives most of it, ESR may see separate lines. In, Ga and Zn count as bonded to O within 2.65, 2.35 and 2.5 Å, and to H within 2.45, 2.2 and 2.25, and H to O within 1.3.", "film's_making": "The film is modelled by 7 cubic, periodic and stoichiometric cells of 162 atoms, with no surface and no hydrogen of their own. A learned potential cooled each from a melt, at 10 K/ps from 1,900 to 700 K, at no pressure. 5 more of this film's cells were dropped for beginning to crystallise. r²SCAN relaxed the cells to zero pressure, though a cube keeps a shear stress of about 1 GPa, and aged them: it put a vacancy (neutral, and +2) or a proton at each O, or a hydride beside each metal atom, relaxed, undid that and relaxed again, and kept any form that was over 0.04 eV lower with no O–O or metal–metal bond. A wider search can still find lower ones. A sputtered or ALD film isn't made so, and its structure may differ.", "known_errors": "Such a form is almost never the stable one, and many sites have none. Of about 2,100, 99% lay over the mean of the two neighbouring charges in HSE06, and a neutral H atom by 1.7 to 3.2 eV. In eight small radicals in r²SCAN, each element's largest principal values were on average within 3% of those of PySCF with all electrons. In another, whose spin lies in a p orbital of O, r²SCAN's isotropic part there was 50% too large, and HSE06's 4%. At a Zn with spin in its d shell, the core's term that is left out can exceed the isotropic coupling. In six defects' cells in r²SCAN, four k-points moved the largest isotropic coupling by at most 3%, though in three the gap closed, so a larger cell, which wasn't tried, might not hold the electron so. LAK's and HSE06's values are at r²SCAN's structure, and would differ at their own. No second code has repeated a film.", "lab_check": "Against the largest principal values at ten nuclei, of interstitial Zn in ZnSe, H in CaF₂, muonium in MgO and the radicals ZnH, GaO and InO, HSE06's median miss was 5%, with eight within 30%, which passes our bars of 15% and three quarters. r²SCAN's was 5%, and LAK's 6%. But the only Ga and In among them, in GaO and InO, were 46 and 68% too small in HSE06, 30 and 44% in r²SCAN, and 10 and 12% in LAK. We found no measured coupling of a vacancy, or in a film.", "series": "Hyperfine couplings: oxygen vacancies in amorphous In–Zn oxide (In:Zn = 1:1)", "cell": {"name": "cell 2, site 93", "atoms_with_no_defect": "In36 Zn36 O90", "side_Å": 12.77, "film's_density_g/cm³": 6.32}, "charge": "+1", "metals_about_the_vacant_site_in_the_perfect_film": "InZn3", "atoms_within_4_Å_of_the_defect_or_described_below,_by_their_numbers_in_this_cell,_xyz_in_Å": "the vacant site: 0.00 0.00 0.00; In 11: 1.14 -1.39 -0.34; Zn 52: -1.54 0.21 -1.13; Zn 37: 1.04 1.94 0.04; Zn 71: -1.40 -0.96 2.00; O 100: -1.81 -1.64 -0.98; O 88: 0.14 -2.21 1.69; O 148: -0.67 2.66 0.82; O 101: -2.69 0.33 0.94; O 138: 2.02 1.72 1.69; O 96: 2.81 -1.17 0.82; O 145: -0.68 0.52 -3.03; O 120: 2.26 1.65 -1.48; Zn 50: 1.24 0.76 -2.94; O 127: 1.90 -1.06 -2.50; Zn 39: -1.97 1.79 2.09; O 121: -0.87 0.61 3.26; O 104: -2.61 1.74 -1.51; O 151: 1.04 -3.52 -0.68; Zn 56: 3.04 0.09 2.22; Zn 58: -1.93 3.36 -0.58; In 15: -0.99 -3.45 -1.60; In 19: -3.81 -2.00 -1.82; In 25: 3.90 -1.66 -2.60; In 16: 1.87 -5.08 -2.11", "about_this_form": ["In r²SCAN this form's highest filled level lies over the conduction edge or within 0.6 eV of it, so in a larger cell the band may take its electrons."], "electrons": "one more than O²⁻, OH⁻, H⁻ and H₂ need", "spin's_spread": {"r²SCAN": 0.058, "LAK": 0.052, "HSE06": 0.043}, "atom_with_the_most_spin_in_its_sphere": {"r²SCAN": "In 11", "LAK": "In 11", "HSE06": "In 11"}, "nuclei,_which_are_any_H_and_the_atoms_with_the_most_spin_or_contact_density": [{"nucleus": "¹¹⁵In of atom 11", "neighbours": "O at 2.04, 2.16, 2.31 and 2.41 Å; nearest metal Zn at 3.22 Å", "from_the_defect_Å": 1.83, "in_the_perfect_film": "O at 2.03, 2.05, 2.11, 2.26 and 2.40 Å; nearest metal Zn at 3.08 Å", "moved_from_there_Å": 0.22, "spin_in_s,_p_and_d": {"r²SCAN": "0.115 0.072 0.001", "LAK": "0.127 0.082 -0.002", "HSE06": "0.140 0.075 0.003"}, "isotropic_coupling_MHz": {"r²SCAN": 3548, "LAK": 3704, "HSE06": 3951}, "principal_values_MHz": {"r²SCAN": [3474, 3479, 3691], "LAK": [3621, 3627, 3864], "HSE06": [3869, 3872, 4111]}}, {"nucleus": "¹⁷O of atom 100", "neighbours_(and_how_many_O_each_metal_has)": "Zn at 1.87 Å (4 O), In at 2.08 Å (6 O), In at 2.20 Å (6 O)", "from_the_defect_Å": 2.63, "in_the_perfect_film": "Zn at 1.97 Å (4 O), In at 2.12 Å (6 O), In at 2.16 Å (6 O), Zn at 2.22 Å (5 O)", "moved_from_there_Å": 0.17, "spin_in_s,_p_and_d": {"r²SCAN": "0.005 0.055 0.000", "LAK": "0.006 0.058 0.000", "HSE06": "0.006 0.053 0.000"}, "isotropic_coupling_MHz": {"r²SCAN": -47.6, "LAK": -51.4, "HSE06": -49.2}, "principal_values_MHz": {"r²SCAN": [-37.0, -37.1, -68.6], "LAK": [-41.0, -41.2, -72.0], "HSE06": [-38.6, -38.7, -70.3]}}, {"nucleus": "¹⁷O of atom 96", "neighbours_(and_how_many_O_each_metal_has)": "Zn at 1.89 Å (4 O), Zn at 1.90 Å (4 O), In at 2.04 Å (4 O)", "from_the_defect_Å": 3.15, "in_the_perfect_film": "Zn at 1.91 Å (4 O), Zn at 1.91 Å (4 O), In at 2.03 Å (5 O)", "moved_from_there_Å": 0.12, "spin_in_s,_p_and_d": {"r²SCAN": "0.003 0.046 0.000", "LAK": "0.004 0.048 0.000", "HSE06": "0.004 0.046 0.000"}, "isotropic_coupling_MHz": {"r²SCAN": -30.1, "LAK": -31.4, "HSE06": -32.3}, "principal_values_MHz": {"r²SCAN": [-20.9, -21.1, -48.4], "LAK": [-22.5, -22.6, -49.0], "HSE06": [-22.9, -23.1, -51.0]}}, {"nucleus": "⁶⁷Zn of atom 52", "neighbours": "O at 1.87, 1.90, 2.11 and 2.37 Å; nearest metal In at 3.15 Å", "from_the_defect_Å": 1.92, "in_the_perfect_film": "O at 1.92, 1.95, 1.97 and 2.05 Å; nearest metal Zn at 2.83 Å", "moved_from_there_Å": 0.18, "spin_in_s,_p_and_d": {"r²SCAN": "0.003 0.010 0.012", "LAK": "0.002 0.010 0.013", "HSE06": "0.004 0.011 0.010"}, "isotropic_coupling_MHz": {"r²SCAN": 13.0, "LAK": 6.0, "HSE06": 16.5}, "principal_values_MHz": {"r²SCAN": [8.4, 11.1, 19.6], "LAK": [1.0, 3.7, 13.5], "HSE06": [12.1, 14.3, 23.1]}}, {"nucleus": "¹¹⁵In of atom 19", "neighbours": "O at 2.08, 2.15, 2.16, 2.20, 2.23 and 2.28 Å; nearest metal In at 3.18 Å", "from_the_defect_Å": 4.67, "in_the_perfect_film": "O at 2.07, 2.16, 2.17, 2.18, 2.26 and 2.31 Å; nearest metal Zn at 3.10 Å", "moved_from_there_Å": 0.03, "spin_in_s,_p_and_d": {"r²SCAN": "0.003 0.003 0.001", "LAK": "0.003 0.003 0.001", "HSE06": "0.003 0.003 0.001"}, "isotropic_coupling_MHz": {"r²SCAN": 81.1, "LAK": 77.4, "HSE06": 75.3}, "principal_values_MHz": {"r²SCAN": [76.8, 77.8, 88.7], "LAK": [72.8, 73.7, 85.7], "HSE06": [71.1, 71.9, 83.0]}}, {"nucleus": "¹¹⁵In of atom 25", "neighbours": "O at 2.07, 2.09, 2.09, 2.17 and 2.42 Å; nearest metal Zn at 2.88 Å", "from_the_defect_Å": 4.97, "in_the_perfect_film": "O at 2.08, 2.08, 2.08, 2.16 and 2.42 Å; nearest metal Zn at 2.87 Å", "moved_from_there_Å": 0.03, "spin_in_s,_p_and_d": {"r²SCAN": "0.003 0.001 0.001", "LAK": "0.002 0.001 0.001", "HSE06": "0.003 0.001 0.001"}, "isotropic_coupling_MHz": {"r²SCAN": 79.9, "LAK": 63.5, "HSE06": 74.9}, "principal_values_MHz": {"r²SCAN": [77.9, 78.2, 83.6], "LAK": [61.4, 61.6, 67.5], "HSE06": [72.7, 72.9, 79.0]}}, {"nucleus": "¹¹⁵In of atom 16", "neighbours": "O at 2.04, 2.11, 2.12, 2.27 and 2.40 Å; nearest metal Zn at 3.27 Å", "from_the_defect_Å": 5.8, "in_the_perfect_film": "O at 2.04, 2.11, 2.13, 2.25 and 2.33 Å; nearest metal Zn at 3.27 Å", "moved_from_there_Å": 0.04, "spin_in_s,_p_and_d": {"r²SCAN": "0.002 0.000 0.000", "LAK": "0.002 0.000 0.000", "HSE06": "0.002 0.000 0.000"}, "isotropic_coupling_MHz": {"r²SCAN": 67.5, "LAK": 49.8, "HSE06": 57.5}, "principal_values_MHz": {"r²SCAN": [66.7, 66.7, 69.0], "LAK": [49.0, 49.0, 51.4], "HSE06": [56.6, 56.7, 59.2]}}], "ESR_pattern's_standard_deviation_mT": {"whole": {"r²SCAN": 364.7, "LAK": 380.5, "HSE06": 405.9}, "without_the_nucleus_that_adds_most": {"r²SCAN": 18.9, "LAK": 15.0, "HSE06": 16.3}}, "run_times": ["r²SCAN single point with spin, and hyperfine couplings, in VASP (161 atoms): 2,117 s on 16 vCPUs (AMD EPYC).", "LAK single point with spin, and hyperfine couplings, in VASP (161 atoms): 2,725 s on 16 vCPUs (AMD EPYC).", "HSE06 single point with spin, and hyperfine couplings, in VASP (161 atoms): 2,981 s on 32 vCPUs (AMD EPYC)."]}